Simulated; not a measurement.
{"formula": "GaTaF6", "space_group": "Fm-3m", "property": "surface energy and band edges", "of": {"face": "(1 1 1)", "termination": "half a plane of Ga, with 3 F at 1.51 Å beneath it as cut"}, "method": {"name": "r²SCAN on a slab", "program": "dft"}, "notes": ["The cut leaves half of one plane on each side, and a face that ends in a whole plane can have very different values.", "The cut breaks 8.4 Ga–F (2.62 Å) bonds per nm², for the two new faces together.", "The slab is bare and stoichiometric. A learned potential (PET-OMat) chose its cut and starting positions, from which r²SCAN relaxed it.", "The values leave out spin–orbit coupling.", "The remaining notes are on the crystal's structure and ground state.", "The gap of a halide in r²SCAN is typically 25 to 35% too narrow, by our tests.", "With spin–orbit coupling a gap in r²SCAN is usually too narrow, so it needn't be nearer the real one than the gap without."], "caution": "Some of these results are doubtful; see the notes after them.", "structure": {"cell": {"a": 9.056}, "sites": [["Ga", "4a", 0, 0, 0], ["Ta", "4b", 0.5, 0.5, 0.5], ["F", "24e", 0.2894, 0, 0]], "relaxed_in": "r²SCAN", "starting_structure": "a calculated one, made by putting other elements into a structure from the Materials Project or the Crystallography Open Database and relaxing it with the learned potential PET-OMat", "slab": {"atoms": 48, "thickness_A": 15.7, "surface_cell": {"a": 6.4, "b": 11.09, "gamma": 90.0}}}, "values": {"surface_energy_J_per_m2": null, "ionisation_energy_eV": null, "electron_affinity_eV": null}, "ground_state": {"method": "r²SCAN", "program": "dft", "energy_above_hull_meV_per_atom": 50, "magnetic_order": "none"}, "notes_on_the_results": {"notes": ["More than 3.5 Å below the face, neighbouring atoms move 1.6 Å against each other as the slab relaxes, so it may no longer be a piece of this crystal. So its figures are unreliable, and none is given as a value."], "on_the_method": {"known_error": "None applies, since it gives no value."}}, "run_times": {"this_property": ["The learned potential PET-OMat, first guess at the structure, which DFT may not use (8 atoms): 10 s on 4 vCPUs (AMD EPYC).", "The learned potential PET-OMat, screening and relaxations of candidate slabs, 3 runs (at most 128 atoms): from 90 s (1 face) to 8.2 min (8 faces) on 16 vCPUs (AMD EPYC), summing to 12 min.", "r²SCAN relaxation in a fixed cell, 5 runs (cell with vacuum): from 12 s (24 atoms, 9 k-points, 5 steps) to 99 s (48 atoms, 6 k-points, 21 steps) on 16 vCPUs, summing to 2.8 min.", "r²SCAN single point, 8 runs: from 8 s (8 atoms, 96 k-points) to 77 s (40 atoms, 16 k-points, cell with vacuum) on 4 vCPUs (Intel Xeon), summing to 5.0 min.", "r²SCAN single point, 2 runs (48 atoms, cell with vacuum): 17 s (8 k-points) and 17 s (12 k-points) on 16 vCPUs.", "r²SCAN single point with band energies, 2 runs (cell with vacuum): 34 s (40 atoms, 16 k-points, bands at 10 k-points) and 44 s (48 atoms, 12 k-points, bands at 14 k-points) on 16 vCPUs (Intel Xeon).", "r²SCAN single point with band energies, 2 runs (8 atoms, bands at 1 k-point): 6 s (3×3×3 k-mesh) and 6 s (4×4×4 k-mesh) on 4 vCPUs (Intel Xeon).", "HSE06 single point with band energies (8 atoms, 3×3×3 k-mesh, bands at 1 k-point): 8 s on 16 vCPUs (AMD EPYC).", "HSE06 single point, 2 runs (4 k-points, cell with vacuum): 15 s (24 atoms) and 37 s (32 atoms) on 16 vCPUs (Intel Xeon).", "Together these used 5.0 vCPU-hours.", "These runs were for 3 cuts of its faces together."]}}